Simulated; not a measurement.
{"formula": "Ba3Ir(CN)3", "space_group": "P6_3/m", "property": "point defect", "of": {"defect": "Ir vacancy"}, "method": {"name": "DD-RSH-CAM supercell at one k-point, with the atoms held where r²SCAN left them after a search in PBEsol, and corrected for its size", "program": "VASP 6.6.1, with our DFT code for the band gap and the permittivities, and pydefect 0.10.1 for the correction", "known_error": "This sort of defect wasn't checked systematically, but donors' levels deeper than 0.1 eV were 0.4 eV from measured ones on average, and anion vacancies' 0.2 eV."}, "notes": ["Charges from +3 to −3 were calculated, in a supercell of 60 atoms whose images lie 10.9 Å apart. There, at one mean-value k-point, away from Γ, VASP relaxed 24 defect structures with PBEsol, and then, with r²SCAN, the best at each charge that the defect held. A relaxation stops, often at its first step in the second functional, once it is predicted to gain under 4 meV more in the first or 8 meV in the second, and that gain is counted. One that runs out of steps may have up to 50 meV left. The size correction (after Kumagai and Oba) uses a static permittivity of 11.6 to 14.3 by axis.", "Only the nearest neighbours are listed, so longer bonds may be left out."], "caution": "Some of these results are doubtful; see the notes after them.", "structure": {"cell": {"a": 9.267, "c": 5.793}, "sites": [["Ba", "6h", 0.3757, 0.0715, 0.25], ["Ir", "2c", "1/3", "2/3", 0.25], ["C", "6h", 0.1477, 0.6994, 0.25], ["N", "6h", 0.0303, 0.7262, 0.25]], "relaxed_in": "r²SCAN", "starting_structure": "a calculated one from the Materials Project"}, "values": {"host_band_gap_eV": 1.49, "stable_charges": null, "transition_levels": [{"charges": "+3/+2", "above_valence_band_eV": 0.16, "below_conduction_band_eV": 1.33}, {"charges": "+2/+1", "above_valence_band_eV": 0.76, "below_conduction_band_eV": 0.73}, {"charges": "+1/-1", "above_valence_band_eV": null, "below_conduction_band_eV": null}]}, "ground_state": {"method": "r²SCAN", "program": "our DFT code", "energy_above_hull_meV_per_atom": 0, "magnetic_order": "none"}, "notes_on_the_results": {"notes": ["VASP then ran DD-RSH-CAM on five of the defect's structures and on the perfect cell, with the atoms held. Those are the states that were stable in r²SCAN or might become so, and the hybrid hasn't tested any other charge. The valence-band top is the perfect cell's highest level, moved by r²SCAN's step from its k-point to the true top, and the gap of 1.5 eV is DD-RSH-CAM's by our DFT code. These values leave out spin–orbit coupling, which hardly changes the ground state's gap. DD-RSH-CAM's share of exact exchange falls from 100% at short range to 18% at long range, which is the inverse of the crystal's electronic permittivity, and is half way between at 0.4 Å. Where a band edge is made of d levels whose shell isn't full, DD-RSH-CAM's gap can be far too wide: by 1 to 3 eV in the monoxides from MnO to NiO (Liu et al., 2020, J. Phys.: Condens. Matter 32, 015502). In our tests it is 0.7 eV too wide in TiO₂, whose shell is empty, and in LiCoO₂, whose cobalt has no moment, it is 6.5 eV where HSE06 gives 4.2.", "As the Fermi level rises through the gap, the defect's charge seems to go from +3 to +2, then +1, then −1. (+3/+2) lies 0.16 eV above the valence-band top and 1.33 eV below the conduction-band bottom. (+2/+1) lies 0.76 eV above the valence-band top and 0.73 eV below the conduction-band bottom. (+1/−1) isn't settled: at a charge of 0, its electron might trap itself in so polar a crystal, and no distortion that would trap it was calculated. Whatever that state's energy, the charges +1 and −1 cross 1.16 eV above the valence-band top and 0.33 eV below the conduction-band bottom, so the donor level is at least that deep. The charge of −1 may not be stable at all, since the state at a charge of 0 may lie lower.", "Counting from the valence-band top, the study from r²SCAN's energies, in HSE06's gap of 1.1 eV, has (+2/+1) at 0.25 eV; (+1/0) not settled. That puts (+2/+1) 0.89 eV below HSE06's conduction-band bottom.", "At a charge of +1, one C atom nearby moves 1.4 Å towards the site, and then has 1 C at 1.30 Å and 1 N at 1.31 Å, while one other C atom moves 0.9 Å away from the site. At a charge of +2, with one unpaired electron and 58% of the atoms' spin on three N and three Ba, its 3 nearest C (at first 1.89 Å away) move about 0.8 Å outwards. At a charge of −1, one N atom nearby moves 1.8 Å towards the site, and then has 1 C at 1.29 Å, and two C have formed a bond of 1.31 Å. At a charge of +3, its 3 nearest C (at first 1.89 Å away) move about 0.6 Å outwards.", "At a charge of +1, DD-RSH-CAM leaves a force of 1.6 eV/Å, net of any in the perfect cell, on an atom, so that state might gain up to some tenths of an eV by relaxing.", "That near the valence-band top, and at so high a charge, (+3/+2) may not lie in the gap at all, given the error of the correction for the cell's size.", "In r²SCAN another spin lay about as low at a charge of +1. The hybrid wasn't run with that spin, so such a charge may be more stable than it seems here.", "The remaining notes are on the crystal's structure and ground state.", "At its size, the gap in r²SCAN is typically 20 to 40% too narrow, by our tests, and can be under half the real one."]}, "run_times": {"this_property": ["Our DFT code, r²SCAN DFPT permittivity and Born charges with their ground state (20 atoms, 96 k-points, further k-points of its own for the field's response): 30 s on 16 vCPUs (AMD EPYC).", "Our DFT code, RPA@r²SCAN dielectric matrix at one q-point with its ground state (20 atoms, 2 k-points, 1,797 empty bands, 150 eV screening cutoff): 74 s on 16 vCPUs (AMD EPYC).", "Our DFT code, DD-RSH-CAM single point (20 atoms, 45 k-points): 2.5 min on 16 vCPUs (AMD EPYC).", "Our DFT code, DD-RSH-CAM's screened stand-in single point with band energies (20 atoms, 45 k-points, bands at 2 k-points): 3.4 min on 16 vCPUs (AMD EPYC).", "Our DFT code, r²SCAN single point (20 atoms, 36 k-points): 18 s on 4 vCPUs (AMD EPYC).", "Our DFT code, HSE06 single point with band energies (20 atoms, 45 k-points, bands at 2 k-points): 2.6 min on 16 vCPUs (AMD EPYC).", "Our DFT code, HSE06 single point (20 atoms, 45 k-points): 1.8 min on 16 vCPUs (AMD EPYC).", "Our DFT code, r²SCAN single point with band energies (20 atoms, 80 k-points, bands at 4 k-points): 19 s on 4 vCPUs (AMD EPYC).", "Our DFT code, r²SCAN DFPT Γ-point phonons, permittivity and Born charges with their ground state (20 atoms, 96 k-points, further k-points of its own for the field's response): 99 s on 16 vCPUs (AMD EPYC).", "pydefect, finite-size charge corrections, 36 runs: 2 to 4 s each on 4 vCPUs, summing to 81 s.", "Its runs, timed or not, include those on the perfect crystal, and the semilocal search for the defect's structures."]}}